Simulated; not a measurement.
{"formula": "Hf2PtCu", "space_group": "P2_1/m", "property": "optical response and colour of a metal", "method": {"name": "r²SCAN", "program": "dft", "known_error": "In our tests on 21 metals, its reflectance near 633 nm missed the measured one by 4 percentage points in the median, but by 19 to 28 in copper, TiN and AuAl₂, and in an earlier test by 38 in VN."}, "notes": ["The spectrum is that of independent particles, without local fields or spin–orbit coupling. The free electrons' damping isn't calculated, but taken as 0.1 eV. The transitions between bands are smeared by 0.1 eV, and their lifetimes, which would smooth peaks and dips, are left out.", "A reflectance is a flat surface's at normal incidence, and the colour is that of its mirror reflection in daylight. They and ε are means over polarisations. The film is free-standing and has that mean ε, and the sunlight is AM1.5G. The sphere is far smaller than the wavelength, and a value for a range is a mean over photon energy.", "r²SCAN puts the filled d bands of Cu too high, so any transitions from them begin too low, in a true metal by some tenths of an eV.", "The lowest plasmon is taken as the first energy at which ε₁ rises through zero with an ε₂ under 2, or under 5 if that zero is sharp. The strongest peak of energy loss can lie far higher. Over 8 eV ε₁ often grazes zero, so the plasmon can be many eV wide, and another zero could have counted. Its energy hasn't been tested against measurement."], "values": {"unscreened_plasma_energy_of_free_electrons_eV": 3.06, "least_unscreened_plasma_energy_over_polarisations_eV": 2.63, "polarisation_of_plasmon_and_onset": "in the direction in which the crystal conducts best", "lowest_plasmon_eV": 15.48, "interband_onset_eV": null, "reflectance_percent": {"450 nm": 41, "550 nm": 52, "633 nm": 57, "650 nm": 57}, "permittivity_at_633_nm": {"ε1": -3.3, "ε2": 20}, "interband_ε2": {"0.5 eV": 57, "0.75 eV": 43, "1 eV": 39, "1.25 eV": 30, "1.5 eV": 26, "2 eV": 19, "3 eV": 9.1, "5 eV": 10}, "plasmonic_quality_−ε1/ε2_at_633_nm": 0.16, "colour_CIELAB": {"L*": 77, "a*": 0, "b*": 11, "C*": 11}, "sunlight_absorbed_by_an_opaque_piece_percent": 45, "daylight_through_a_10_nm_film_percent": 28, "width_of_hyperbolic_range_eV": 0.0, "absorption_of_a_small_sphere_in_water_um2_per_um3": {"400 to 700 nm": 18, "700 to 1350 nm": 4.9}, "mean_interband_ε2_from_800_to_2500_nm": 38}, "structure": {"cell": {"a": 5.204, "b": 4.255, "c": 6.657, "beta": 104.5}, "sites": [["Hf", "2e", 0.2236, 0.25, 0.4379], ["Hf", "2e", 0.2057, 0.25, 0.9371], ["Pt", "2e", 0.6736, 0.25, 0.2841], ["Cu", "2e", 0.6629, 0.25, 0.7959]], "relaxed_in": "r²SCAN", "starting_structure": "a calculated one from the Alexandria database"}, "ground_state": {"method": "r²SCAN", "program": "dft", "energy_above_hull_meV_per_atom": 3, "magnetic_order": "none"}, "notes_on_the_results": {"notes": ["The free electrons' plasma energy is 3.06 eV (3.5 along b, 3.0 at 4° from c and 2.6 nearly perpendicular to the bc plane). The plasmon is given for light polarised in the direction in which the crystal conducts best. That polarisation's ε₁ first rises through zero at 0.93 eV, but with an ε₂ of 33 that is too damped to count as a plasmon. The lowest zero that is sharp, or has little loss, is the plasmon at 15.48 eV.", "For light polarised in the direction in which the crystal conducts best, the ε₂ of the transitions between bands is already over 1 at 0.3 eV, the lowest energy that is looked at, so no onset is given. A clear window, in which it stays under 1 just above the plasmon, is looked for only where the plasmon lies under 5 eV.", "At 633 nm, depending on the polarisation, the reflectance runs from 55 to 60%, a contrast of 5 points.", "The absorption of a small sphere of it in water has no strong, clear peak between 0.5 and 5 eV, but rises to 42 μm² per μm³ by 5 eV. The sphere's plasmon needs ε₁ near −3.5 and a small ε₂.", "From 0.3 eV, the lowest energy that is looked at, to 1.79 eV, ε₁ is negative for one polarisation and positive for another, and that is the widest of several such stretches. But to count as hyperbolic it has to be larger in size than ε₂ in both, and no such range is 0.05 eV wide. Within that stretch it comes nearest at 0.47 eV, where ε is −15 + 64i along b and 15 + 62i at 41° from c."]}, "run_times": {"this_property": ["r²SCAN single point with independent-particle optics (8 atoms, 420 k-points, 210-point k-mesh for the optics, 163 bands, k·p interpolation between the k-points): 2.6 min on 4 vCPUs (AMD EPYC)."]}}